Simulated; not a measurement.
{"formula": "Y3Zn2Ga", "space_group": "P4/mmm", "property": "relaxed structure and formation energy", "method": {"name": "r²SCAN", "program": "dft", "known_error": "On alloys and other crystals with few anions or none in our tests, it missed measured formation enthalpies by 0.05 eV per atom and volumes by 1.5% on average. Its competing phases and elements may have used any of our builds. Put on one zero, their energies agreed within 0.13 meV per atom in nine of ten, but about one magnetic run in fifty ended in another state."}, "notes": ["A learned potential took the relaxation's first steps, and DFT finished it. No distortion of lower symmetry was looked for, except any that an order of spins or orbitals brings, so the crystal may be unstable against one.", "The hull is built from a list of measured and predicted phases of these elements, in the same method. Most of those were relaxed by a learned potential and then loosely by DFT, which in a few left the potential's cell as it was.", "In our tests the cohesive energies of 22 transition metals missed by 0.4 eV per atom on average, and a compound carries its elements' errors in proportion.", "The states at the Fermi level are averaged over about 0.1 eV.", "A label such as Y1 counts that element's sites, in the structure's order.", "The formation energy is relative to hcp Y (ferromagnetic in r²SCAN, unlike the real metal; the moments lower that metal by about 40 meV per Y atom), hcp Zn and α-Ga."], "caution": "Some of these results are doubtful; see the notes after them.", "structure": {"cell": {"a": 3.562, "c": 10.732}, "sites": [["Y", "1a", 0, 0, 0], ["Y", "2g", 0, 0, 0.3319], ["Zn", "2h", 0.5, 0.5, 0.1633], ["Ga", "1d", 0.5, 0.5, 0.5]], "relaxed_in": "r²SCAN", "before_relaxation": {"source": "a calculated one from the Alexandria database", "space_group": "P4/mmm", "cell": {"a": 3.577, "c": 10.766}, "sites": [["Y", "1a", 0, 0, 0], ["Y", "2g", 0, 0, 0.3323], ["Zn", "2h", 0.5, 0.5, 0.1631], ["Ga", "1d", 0.5, 0.5, 0.5]]}}, "values": {"formation_energy_eV_per_atom": -0.482, "energy_above_hull_meV_per_atom": 32, "cohesive_energy_eV_per_atom": 3.51, "band_gap_eV": 0.0, "states_at_fermi_level_per_eV_per_atom": 0.78, "unenhanced_sommerfeld_coefficient_mJ_per_K2_per_mol_of_atoms": 1.84, "density_g_per_cm3": 5.7, "volume_Å3_per_atom": 22.69, "magnetic_order": "none", "dimensions_of_bonding": 3, "is_polar": false, "nearest_neighbours_Å": {"Y–Zn": 3.07, "Y–Ga": 3.1}, "neighbours": {"Y1": "8 Zn at 3.07 Å and 6 Y at 3.56 Å", "Y2": "4 Ga at 3.10 Å, 4 Zn at 3.10 Å and 6 Y (5 at 3.56 and 1 at 3.61 Å)", "Zn": "8 Y (4 at 3.07 and 4 at 3.10 Å)", "Ga": "8 Y at 3.10 Å"}, "shortest_distances_of_other_pairs_Å": {"Zn–Zn": 3.51, "Ga–Ga": 3.56, "Zn–Ga": 3.61}, "lowest_mixture_of_other_formulas": [{"formula": "Y3Ga2", "space_group": "I4/mcm", "share_of_atoms": 0.417, "formation_energy_eV_per_atom": -0.653, "structure_is_from": "the Materials Project"}, {"formula": "YZn", "space_group": "Pm-3m", "share_of_atoms": 0.333, "formation_energy_eV_per_atom": -0.385, "structure_is_from": "the Materials Project"}, {"formula": "YZn2", "space_group": "Imma", "share_of_atoms": 0.25, "formation_energy_eV_per_atom": -0.453, "structure_is_by_analogy": true}], "energy_above_that_mixture_meV_per_atom": 32}, "notes_on_the_results": {"notes": ["Another structure of this formula, one from Alexandria in space group P-3m1, lies 11 meV per atom below the crystal. That structure has a formation energy of −0.492 eV per atom and 22.7 Å³ per atom, and is listed with 6 atoms in its primitive cell. On its own mesh of k-points, that structure's gap is zero in r²SCAN.", "No lower state came from starting with parallel or opposed spins."]}, "run_times": {"relaxation_and_ground_state": ["The learned potential PET-MAD, first guess at the structure, which DFT may not use (6 atoms): 16 s on 4 vCPUs (AMD EPYC).", "r²SCAN single point, 20 runs: from 7 s (6 atoms, 400 k-points, light settings) to 22 s (12 atoms, 162 k-points, spin-polarised, light settings) on 4 vCPUs (AMD EPYC), summing to 4.4 min.", "r²SCAN relaxation (6 atoms, 288 k-points, 4 steps): 12 s on 4 vCPUs (AMD EPYC).", "r²SCAN single point with band energies (6 atoms, 324 k-points, bands at 170 k-points): 11 s on 4 vCPUs (AMD EPYC).", "Together these used 20 vCPU-minutes."]}}